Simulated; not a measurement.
{"formula": "Ni3(BO3)2", "space_group": "Pnnm", "property": "band gap and magnetic moments under pressure", "method": {"name": "r²SCAN+U (U = 2.4 eV on Ni), from cells of slightly less and more volume with the shape and atoms relaxed, at 0 K", "program": "dft", "known_error": "In our tests of r²SCAN on nine mostly stiff crystals without moments, the gap's dE/d ln V was on average 1.0 eV from the measured one and its dE/dP 7 meV per GPa, though a soft crystal's error per GPa can be many times that, and those tests say nothing of a magnet's slopes."}, "notes": ["The remaining notes are on the crystal's structure and ground state.", "In our tests on oxides of divalent Mn or Ni, the gap in r²SCAN with a U was mostly too narrow, by up to 1.8 eV.", "r²SCAN+U can choose the wrong magnetic order, or give one to a crystal that really has none."], "values": {"gap_slope_with_pressure_meV_per_GPa": 10.2, "gap_slope_with_log_volume_eV": -1.7, "least_direct_gap_slope_with_log_volume_eV": -1.98, "log_moment_slope_with_log_volume": 0.04, "hydrostatic_bulk_modulus_GPa": 166}, "structure": {"cell": {"a": 4.467, "b": 5.408, "c": 8.311}, "sites": [["Ni", "2a", 0, 0, 0], ["Ni", "4f", 0, 0.5, 0.1837], ["B", "4g", 0.4577, 0.254, 0], ["O", "4g", 0.2469, 0.6762, 0], ["O", "8h", 0.2007, 0.7019, 0.3598]], "relaxed_in": "r²SCAN+U (U = 2.4 eV on Ni)", "starting_structure": "a measured one from the Crystallography Open Database"}, "ground_state": {"method": "r²SCAN+U", "program": "dft", "energy_above_hull_meV_per_atom": 0, "band_gap_eV": 3.68, "magnetic_order": "antiferromagnetic"}, "notes_on_the_results": {"notes": ["With 2% less and more volume (steps of 0.02 in ln V), and the shape and atoms relaxed, in the same magnetic order, the pressure changes by +3.47 and −3.17 GPa, which is a bulk modulus of 166 GPa. Each 1% of volume changes a by 0.22%, b by 0.43% and c by 0.35%.", "The r²SCAN+U gap changes by +31 meV when squeezed and by −37 meV when stretched, so dE/d ln V is −1.70 eV and dE/dP is 10.2 meV per GPa.", "The least direct gap changes by +36 meV when squeezed and by −43 meV when stretched, so its dE/d ln V is −1.98 eV and its dE/dP is 11.9 meV per GPa.", "The integral of the spin density's size, which is 0.54 μB per atom, changes by −0.08% when squeezed and by +0.08% when stretched, so d ln m/d ln V is 0.04."]}, "run_times": {"this_property": ["r²SCAN+U relaxation in a fixed cell, 7 runs (44 atoms, 120 k-points, spin-polarised): from 50 s (2 steps) to 91 s (5 steps) on 16 vCPUs (AMD EPYC), summing to 9.0 min.", "r²SCAN+U single point with band energies, 3 runs (44 atoms, 120 k-points, bands at 37 k-points, spin-polarised): 44 to 54 s each on 16 vCPUs (AMD EPYC), summing to 2.4 min.", "Together these used 3.0 vCPU-hours."]}}